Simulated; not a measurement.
{"formula": "SrAg4Ga2", "space_group": "P4_2/mnm", "property": "electric field gradients and quadrupole couplings", "method": {"name": "r²SCAN", "program": "dft", "known_error": "In our tests on 74 crystals, 83 quadrupole couplings of various elements lay typically 10% from the measured ones, and within 25% four times in five, though small ones can be far off."}, "notes": ["The gradients are for atoms at rest. Vzz is the tensor's principal value of largest size. A coupling is the size of eQVzz/h, for the isotope's tabulated quadrupole moment Q (Stone, IAEA, INDC(NDS)-0833, 2021)."], "caution": "Some of these results are doubtful; see the notes after them.", "structure": {"cell": {"a": 8.258, "c": 4.129}, "sites": [["Sr", "2a", 0, 0, 0], ["Ag", "8i", 0.1626, 0.5831, 0], ["Ga", "4f", 0.2816, 0.2816, 0]], "relaxed_in": "r²SCAN", "starting_structure": "a calculated one from the Alexandria database"}, "values": {"sites": {"Sr": {"Vzz_1e21_V_per_m2": -0.63, "asymmetry": 0.54, "isotope": "87Sr", "quadrupole_coupling_size_MHz": 4.63, "highest_NQR_line_MHz": 0.753}, "Ag": {"Vzz_1e21_V_per_m2": -2.54, "asymmetry": 0.06}, "Ga": {"Vzz_1e21_V_per_m2": 3.47, "asymmetry": 0.83, "Vzz_axis": "at right angles to c", "isotope": "69Ga", "quadrupole_coupling_size_MHz": 14.3, "highest_NQR_line_MHz": 7.96}}}, "ground_state": {"method": "r²SCAN", "program": "dft", "energy_above_hull_meV_per_atom": 43, "magnetic_order": "none"}, "notes_on_the_results": {"notes": ["At Ga, a coarser mesh of k-points changes the gradient by 9%.", "By Löwdin's projections, Ga's p orbital along the axis of Vzz holds 0.83 electrons, and the two across it 0.90 each on average. These counts move charge from anions to cations, so they compare only between sites with like neighbours, and to about 0.03 electron. In our tests an imbalance of under 0.2 electron followed the gradient poorly.", "At Sr and Ag, a coarser mesh of k-points may change the gradient by up to a quarter, or by 0.04 × 10²¹ V/m² where it is small.", "Where the asymmetry is near 1, Vzz's sign and axis say little.", "The remaining notes are on the crystal's structure and ground state.", "Another structure of this formula, one from Alexandria in space group Cmmm, lies 23 meV per atom below the crystal."]}, "run_times": {"this_property": ["r²SCAN single point with electric field gradients (14 atoms, 640 k-points): 14 s on 16 vCPUs (Intel Xeon).", "r²SCAN single point with electric field gradients (14 atoms, 300 k-points): 33 s on 4 vCPUs (Intel Xeon).", "r²SCAN single point (14 atoms, 300 k-points): 48 s on 4 vCPUs (Intel Xeon).", "Together these used 9.1 vCPU-minutes."]}}